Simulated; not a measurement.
{"formula": "MgReF6", "space_group": "R-3", "property": "magnetic ground state among collinear orders", "method": {"name": "r²SCAN", "program": "dft", "known_error": "On insulators without a U in our tests, it told rightly whether a magnet has a net moment or is an antiferromagnet in 124 of 135, missed measured ordered moments by 0.4 μB on average, and gave an order to 9 of 22 that really have none. Its competing phases and elements may have used any of our builds. Put on one zero, their energies agreed within 0.13 meV per atom in nine of ten, but about one magnetic run in fifty ended in another state."}, "notes": ["The moments are spins alone, and a site's is that within a sphere whose radius is about 0.4 of its atom's shortest bond. That holds only a third to three quarters of a 4d or 5d ion's spin.", "The values with spin–orbit coupling rest on a further run, with no atom moved and the spins started along c. All the others leave it out.", "With spin–orbit coupling a gap in r²SCAN is usually too narrow, so it needn't be nearer the real one than the gap without.", "The magnetic orders were compared without spin–orbit coupling, which is strong on Re, and can change which is lowest."], "caution": "Some of these results are doubtful; see the notes after them.", "structure": {"cell": {"a": 5.15, "c": 13.721}, "sites": [["Mg", "3a", 0, 0, 0], ["Re", "3b", 0, 0, 0.5], ["F", "18f", 0.0021, 0.3847, 0.2496]], "relaxed_in": "r²SCAN", "starting_structure": "a calculated one, made by putting other elements into a structure from the Materials Project or the Crystallography Open Database and relaxing it with the learned potential PET-OMat"}, "values": {"magnetic_order": "ferromagnetic", "kind_of_order_is_decided_in_this_method": false, "net_moment_μB_per_formula_unit": 3.0, "magnetisation_T": 0.33, "site_moments_μB": {"Re": 1.49, "F": 0.07}, "with_spin_orbit": {"sizes_of_spin_moments_μB": {"Re": 1.46}, "net_spin_moment_μB_per_formula_unit": 2.94}, "without_it_on_the_same_k_points": {"sizes_of_spin_moments_μB": {"Re": 1.49}, "net_spin_moment_μB_per_formula_unit": 3.0}, "list_of_orders": [{"order": "parallel spins", "energy_meV_per_magnetic_atom": 0}, {"order": "spins opposed in none of the Re–Re pairs at 5.15 Å and all at 5.46 Å", "energy_meV_per_magnetic_atom": 0.2}, {"order": "spins opposed in 2/3 of the Re–Re pairs at 5.15 Å and 1/3 at 5.46 Å", "energy_meV_per_magnetic_atom": 0.3}, {"order": "spins opposed in 2/3 of the Re–Re pairs at 5.15 Å and 2/3 at 5.46 Å", "energy_meV_per_magnetic_atom": 0.4}]}, "ground_state": {"method": "r²SCAN", "program": "dft", "energy_above_hull_meV_per_atom": 0}, "notes_on_the_results": {"notes": ["By their coarse meshes of k-points, the list's energies can be several meV off.", "The lowest orders that were compared lie within 1 meV per magnetic atom of each other, so in this method the crystal would order only below about 10 K, if at all, unless other pairs of spins couple more strongly.", "The magnetic order is undecided, since the lowest states are too close to rank with confidence. One of them has opposed spins and no net moment, and the values are for another.", "This is the lowest state found from five collinear starts. The list's distances and energies, per Re, are from rougher runs with fewer k-points, on the structure relaxed from parallel spins. With the full k-points, and relaxed only where that promised a gain, the best other state lies 0.2 meV per Re higher. The gap depends on the order: in r²SCAN and on the same k-points, another state, with opposed spins and no net moment, has a gap that is 0.08 eV wider. The list leaves out the state without moments, which lies at +2041.", "Without a U, the gap in r²SCAN of a compound with moments on an open d shell can be several times too narrow."]}}